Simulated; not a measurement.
{"formula": "Ba3MgRu2O9", "space_group": "P6_3/mmc", "property": "magnetic ground state among collinear orders", "method": {"name": "r²SCAN", "program": "dft", "known_error": "On insulators without a U in our tests, it told rightly whether a magnet has a net moment or is an antiferromagnet in 124 of 135, missed measured ordered moments by 0.4 μB on average, and gave an order to 9 of 22 that really have none. Its competing phases and elements may have used any of our builds. Put on one zero, their energies agreed within 0.13 meV per atom in nine of ten, but about one magnetic run in fifty ended in another state."}, "notes": ["The moments are spins alone, and a site's is that within a sphere whose radius is about 0.4 of its atom's shortest bond. That holds only a third to three quarters of a 4d or 5d ion's spin.", "A label such as O2 counts that element's sites, in the structure's order."], "caution": "Some of these results are doubtful; see the notes after them.", "structure": {"cell": {"a": 5.773, "c": 14.167}, "sites": [["Ba", "2b", 0, 0, 0.25], ["Ba", "4f", "1/3", "2/3", 0.0905], ["Mg", "2a", 0, 0, 0], ["Ru", "4f", "1/3", "2/3", 0.6536], ["O", "6h", 0.5165, 0.033, 0.25], ["O", "12k", 0.1717, 0.3434, 0.5833]], "relaxed_in": "r²SCAN", "starting_structure": "a calculated one from the Materials Project"}, "values": {"magnetic_order": "antiferromagnetic", "kind_of_order_is_decided_in_this_method": true, "net_moment_μB_per_formula_unit": 0.0, "site_moments_μB": {"Ru": [1.4, -1.4], "O2": [0.2, -0.2]}, "list_of_orders_from_another_structure_or_filling": [{"order": "spins opposed in all of the Ru–Ru pairs at 2.47 Å and 2/3 at 5.59 Å", "energy_meV_per_magnetic_atom": -126}, {"order": "the ground state's order (spins opposed in all of the Ru–Ru pairs at 2.47 Å and all at 5.59 Å)", "energy_meV_per_magnetic_atom": -126}, {"order": "spins opposed in all of the Ru–Ru pairs at 2.47 Å and 1/3 at 5.59 Å", "energy_meV_per_magnetic_atom": -118}, {"order": "spins opposed in all of the Ru–Ru pairs at 2.47 Å and none at 5.59 Å", "energy_meV_per_magnetic_atom": -99}, {"order": "parallel spins (1.0 μB on Ru)", "energy_meV_per_magnetic_atom": 0}]}, "ground_state": {"method": "r²SCAN", "program": "dft", "energy_above_hull_meV_per_atom": 0}, "notes_on_the_results": {"notes": ["By their coarse meshes of k-points, the list's energies can be several meV off.", "The runs in the list of orders had another structure, spin state or filling of the orbitals than the ground state, so their energies don't measure the coupling of its spins.", "Spins are opposed in all of the Ru–Ru pairs at 2.73 Å. The spins form alternating (001) layers, 2.7 to 4.4 Å apart.", "This is the lowest state found from 11 collinear starts. The list's distances and energies, per Ru, are from rougher runs with fewer k-points, on the structure to which parallel spins first relaxed. With the two compared states relaxed and with the full k-points, this state lies 94 meV per Ru below parallel spins. The order that is lowest in the list was relaxed too, and ended clearly higher. The list leaves out further states, from −58 up.", "Parallel spins gain 182 meV per Ru when they are relaxed from the opposed order's symmetrised structure, with the net moment held at 12 μB in the primitive cell, instead of the 8.0 that they had reached freely. That shifts atoms by up to 0.11 Å, and the gain includes any tilts or other moves that come with it. The comparison of the orders is with that state.", "Without a U, the gap in r²SCAN of a compound with moments on an open d shell can be several times too narrow.", "The ground state leaves out spin–orbit coupling, which is strong on Ru, and can change or remove the moments, and with them the order and any gap."]}}